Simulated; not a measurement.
{"formula": "FeAl3Si2", "space_group": "Pbcn", "property": "surface energy and work function", "of": {"face": "(0 1 0)", "termination": "Si, with Al at 0.24 Å beneath it as cut"}, "method": {"name": "r²SCAN on a slab", "program": "dft", "known_error": "In our r²SCAN tests, work functions were 0.2 eV too low on average and up to 0.7 (37 faces of 16 crystals), and five elements' mean surface energies within 21% of measurement; compounds' are untested."}, "notes": ["The slab has no spin, so any moment that Fe would take up at the face is left out.", "The surface stress is rough: in our test on one face of a metal, it went from 0.8 to 1.9 N/m with the mesh and the thickness.", "The cut breaks 14.1 Al–Si (2.57 to 2.64 Å), 7.1 Al–Al (2.69 Å), 7.1 Fe–Al (2.54 Å) and 7.1 Fe–Si (2.44 Å) bonds per nm², besides 7.1 Al–Si (3.10 Å) contacts, for the two new faces together.", "The slab is bare and stoichiometric. A learned potential (PET-OMat) chose its cut and starting positions, from which r²SCAN relaxed it. A reconstruction may have been missed, and no other thickness was tried.", "The remaining notes are on the crystal's structure and ground state.", "r²SCAN puts the magnetic metals Cr, Fe and Co too low in energy beside many of their compounds, so one that has been made can seem unstable, most of all where that element is among its competing phases."], "structure": {"cell": {"a": 6.021, "b": 6.025, "c": 9.408}, "sites": [["Fe", "4c", 0, 0.0118, 0.25], ["Al", "4a", 0, 0, 0], ["Al", "8d", 0.1397, 0.3675, 0.1366], ["Si", "8d", 0.1637, 0.3274, 0.8451]], "relaxed_in": "r²SCAN", "starting_structure": "a calculated one from the Materials Project", "slab": {"atoms": 48, "thickness_A": 12.0, "surface_cell": {"a": 6.02, "b": 9.41, "gamma": 90.0}}}, "values": {"surface_energy_J_per_m2": 1.5, "work_function_eV": 4.32, "tensile_surface_stress_averaged_over_directions_N_per_m": 2.7, "outer_atoms_move_out_from_slab_middle_A": {"Si": 0.12}}, "ground_state": {"method": "r²SCAN", "program": "dft", "energy_above_hull_meV_per_atom": 16, "magnetic_order": "none"}, "run_times": {"this_property": ["The learned potential PET-OMat, first guess at the structure, which DFT may not use (24 atoms): 9 s on 4 vCPUs (Intel Xeon).", "The learned potential PET-OMat, screening and relaxations of candidate slabs, 4 runs: from 75 s (at most 112 atoms, 1 face) to 4.0 min (at most 112 atoms, 12 faces) on 16 vCPUs, summing to 9.0 min.", "r²SCAN relaxation in a fixed cell, 4 runs (cell with vacuum): from 3.0 min (48 atoms, 36 k-points, 4 steps) to 24 min (96 atoms, 18 k-points, 11 steps) on 16 vCPUs, summing to 52 min.", "r²SCAN single point, 8 runs: from 13 s (24 atoms, 594 k-points) to 6.2 min (96 atoms, 45 k-points, cell with vacuum) on 16 vCPUs, summing to 13 min.", "Together these used 20 vCPU-hours.", "These runs were for 4 cuts of its faces together."]}}